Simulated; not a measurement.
{"formula": "Rb5AuO2Se", "space_group": "P4/mmm", "property": "electric field gradients and quadrupole couplings", "method": {"name": "r²SCAN+rVV10", "program": "dft", "known_error": "These runs use's own PAW data, which differ from the ground state's."}, "notes": ["The gradients are for atoms at rest. Vzz is the tensor's principal value of largest size. A coupling is the size of eQVzz/h, for the isotope's tabulated quadrupole moment Q (Stone, IAEA, INDC(NDS)-0833, 2021). A site's number counts its element's sites in the structure's order.", "Spin–orbit coupling is left out, which can move the gradients at and beside Au. In our tests it moved some heavy elements' by next to nothing, and Bi's in Bi₂Se₃ by over half.", "The remaining notes are on the crystal's structure and ground state.", "In our tests on compounds of Rh, Ir, Pd, Pt or Au with oxygen or a halogen, the gap in r²SCAN+rVV10 was typically 30 to 50% narrower than HSE06's, which may itself be too wide.", "With spin–orbit coupling a gap in r²SCAN+rVV10 is usually too narrow, so it needn't be nearer the real one than the gap without."], "values": {"sites": {"Rb1": {"Vzz_1e21_V_per_m2": -11.9, "asymmetry": 0.0, "isotope": "87Rb", "quadrupole_coupling_size_MHz": 38.5, "highest_NQR_line_MHz": 19.3}, "Rb2": {"Vzz_1e21_V_per_m2": -12.6, "asymmetry": 0.05, "isotope": "87Rb", "quadrupole_coupling_size_MHz": 40.8, "highest_NQR_line_MHz": 20.4}, "Au": {"Vzz_1e21_V_per_m2": -59.3, "asymmetry": 0.0, "Vzz_axis": "along c (towards a neighbouring O)", "isotope": "197Au", "quadrupole_coupling_size_MHz": 785, "highest_NQR_line_MHz": 392}, "O": {"Vzz_1e21_V_per_m2": 10.9, "asymmetry": 0.0, "isotope": "17O", "quadrupole_coupling_size_MHz": 6.74, "highest_NQR_line_MHz": 2.02}, "Se": {"Vzz_1e21_V_per_m2": 0.0}}}, "structure": {"cell": {"a": 5.518, "c": 9.347}, "sites": [["Rb", "1a", 0, 0, 0], ["Rb", "4i", 0, 0.5, 0.2538], ["Au", "1b", 0, 0, 0.5], ["O", "2g", 0, 0, 0.2863], ["Se", "1c", 0.5, 0.5, 0]], "relaxed_in": "r²SCAN+rVV10", "starting_structure": "a calculated one from the Alexandria database"}, "ground_state": {"method": "r²SCAN+rVV10", "program": "dft", "energy_above_hull_meV_per_atom": 1, "magnetic_order": "none"}, "notes_on_the_results": {"notes": ["By Löwdin's projections in the DFT code, Au's d orbitals hold 9.51 electrons, and dxy + dx²−y² − (dxz + dyz)/2 − dz² is +0.46, with z along the axis of Vzz. These counts move charge from anions to cations, so they compare only between sites with like neighbours, and to about 0.03 electron. A positive imbalance makes Vzz more positive, but uneven p orbitals, which aren't counted, often outweigh it.", "At Se, Vzz is under 0.005 in size, and is counted as zero.", "The gradient at Au is less sure than the known error says. Those of linear gold(I) were 11 to 38% too small, and those of square-planar gold(III) up to 1.9 mm/s off, most of all where the measured one is near zero."]}, "run_times": {"this_property": ["r²SCAN+rVV10 single point with electric field gradients (9 atoms, 128 k-points): 29 s on 4 vCPUs (Intel Xeon).", "r²SCAN+rVV10 single point (9 atoms, 128 k-points): 23 s on 4 vCPUs (Intel Xeon).", "Together these used 3.5 vCPU-minutes."]}}